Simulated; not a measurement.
{"formula": "Sc6Au5Zn", "space_group": "Cmmm", "property": "optical response and colour of a metal", "method": {"name": "r²SCAN", "program": "dft", "known_error": "In our tests on 21 metals, its reflectance near 633 nm missed the measured one by 4 percentage points in the median, but by 19 to 28 in copper, TiN and AuAl₂, and in an earlier test by 38 in VN."}, "notes": ["The spectrum is that of independent particles, without local fields or spin–orbit coupling. The free electrons' damping isn't calculated, but taken as 0.1 eV. The transitions between bands are smeared by 0.1 eV, and their lifetimes, which would smooth peaks and dips, are left out.", "A reflectance is a flat surface's at normal incidence, and the colour is that of its mirror reflection in daylight. They and ε are means over polarisations. The film is free-standing and has that mean ε, and the sunlight is AM1.5G. The sphere is far smaller than the wavelength, and a value for a range is a mean over photon energy. The dip is the lowest clear local minimum from 390 to 750 nm, and its place is only rough.", "r²SCAN puts the filled d bands of Au too high, so any transitions from them begin too low, in a true metal by some tenths of an eV.", "The lowest plasmon is taken as the first energy at which ε₁ rises through zero with an ε₂ under 2, or under 5 if that zero is sharp. The strongest peak of energy loss can lie far higher. Over 8 eV ε₁ often grazes zero, so the plasmon can be many eV wide, and another zero could have counted. Its energy hasn't been tested against measurement."], "structure": {"cell": {"a": 4.745, "b": 14.465, "c": 6.738}, "sites": [["Sc", "4k", 0, 0, 0.2438], ["Sc", "8n", 0, 0.3328, 0.2545], ["Au", "2b", 0.5, 0, 0], ["Au", "4i", 0, 0.1738, 0], ["Au", "4j", 0, 0.1492, 0.5], ["Zn", "2c", 0.5, 0, 0.5]], "relaxed_in": "r²SCAN", "starting_structure": "a calculated one from the Alexandria database"}, "values": {"unscreened_plasma_energy_of_free_electrons_eV": 3.69, "least_unscreened_plasma_energy_over_polarisations_eV": 3.31, "polarisation_of_plasmon_and_onset": "along c", "lowest_plasmon_eV": 12.29, "interband_onset_eV": null, "reflectance_percent": {"450 nm": 32, "550 nm": 35, "633 nm": 47, "650 nm": 49}, "permittivity_at_633_nm": {"ε1": -2.7, "ε2": 8.3}, "dip_in_reflectance": {"wavelength_nm": 480, "reflectance_percent": 31}, "interband_ε2": {"0.5 eV": 104, "0.75 eV": 40, "1 eV": 18, "1.25 eV": 11, "1.5 eV": 9.5, "2 eV": 7.8, "3 eV": 8.6, "5 eV": 7.7}, "plasmonic_quality_−ε1/ε2_at_633_nm": 0.32, "colour_CIELAB": {"L*": 67, "a*": 9, "b*": 7, "C*": 11}, "sunlight_absorbed_by_an_opaque_piece_percent": 43, "daylight_through_a_10_nm_film_percent": 50, "width_of_hyperbolic_range_eV": 0.0, "absorption_of_a_small_sphere_in_water_um2_per_um3": {"400 to 700 nm": 24, "700 to 1350 nm": 9.2}, "mean_interband_ε2_from_800_to_2500_nm": 29}, "ground_state": {"method": "r²SCAN", "program": "dft", "energy_above_hull_meV_per_atom": 0, "magnetic_order": "none"}, "notes_on_the_results": {"notes": ["The free electrons' plasma energy is 3.69 eV (3.5 along a, 3.3 along b and 4.2 along c). The plasmon is given for light polarised along c, where the crystal conducts best. That polarisation's ε₁ first rises through zero at 2.28 eV, but with an ε₂ of 7.1 that is too damped to count as a plasmon. The lowest zero that is sharp, or has little loss, is the plasmon at 12.29 eV.", "Up to 8 eV, the mean ε₂ of the transitions between bands has a local peak of 12 at 5.8 eV. For light polarised along c, the ε₂ of the transitions between bands is already over 1 at 0.3 eV, the lowest energy that is looked at, so no onset is given. A clear window, in which it stays under 1 just above the plasmon, is looked for only where the plasmon lies under 5 eV.", "Between 0.5 and 5 eV, a small sphere of it in water absorbs with its most prominent peak at 2.12 eV, where its cross-section for each volume is 28 μm² per μm³ and ε is −1.4 + 7.5i for the polarisation that absorbs most. By 5 eV that cross-section has risen further, to 38. The sphere's plasmon needs ε₁ near −3.5 and a small ε₂.", "From 2.20 eV to 2.27 eV, ε₁ is negative for one polarisation and positive for another. But to count as hyperbolic it has to be larger in size than ε₂ in both, and no such range is 0.05 eV wide. Within that stretch it comes nearest at 2.23 eV, where ε is 0.25 + 6.9i along a, 0.36 + 6.9i along b and −0.40 + 7.2i along c."]}, "run_times": {"this_property": ["r²SCAN single point with independent-particle optics (12 atoms, 270 k-points, 135-point k-mesh for the optics, 185 bands, k·p interpolation between the k-points): 1.9 min on 4 vCPUs (AMD EPYC)."]}}